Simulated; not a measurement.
{"formula": "NH6AsO4", "space_group": "I-42d", "property": "relaxed structure and ground state", "method": {"name": "RPBE", "program": "dft", "in_general": "The crystal is relaxed with density functional theory in a plane-wave PAW code, using RPBE, a GGA functional, with spin. DFT starts from a learned potential's guess (PET-MAD or PET-OMat) where that lies near the starting structure, and from the starting structure too where the guess goes far. A few collinear magnetic orders are tried wherever a moment survives, and the relaxation keeps the starting symmetry unless such an order lowers it. All this is at 0 K, for perfectly ordered crystals, without zero-point energy, spin–orbit coupling, a Hubbard U or long-range dispersion forces.", "caveats": ["In the real crystal, the H of each of the shortest hydrogen bonds lies in one of two places at random. Here it lies midway between them."]}, "structure": {"cell": {"a": 7.591, "c": 8.89}, "sites": [["N", "4a", 0, 0, 0], ["H", "8d", 0.3464, 0.25, 0.125], ["H", "16e", 0.0197, 0.6112, 0.3164], ["As", "4b", 0, 0, 0.5], ["O", "16e", 0.0912, 0.6646, 0.8587]], "relaxed_in": "RPBE", "starting_structure": "a calculated one from the Materials Project", "before_relaxation": {"space_group": "I-42d", "cell": {"a": 7.633, "c": 8.01}, "sites": [["N", "4a", 0, 0, 0], ["H", "8d", 0.3428, 0.25, 0.125], ["H", "16e", 0.0155, 0.6114, 0.323], ["As", "4b", 0, 0, 0.5], ["O", "16e", 0.0913, 0.6644, 0.8693]]}}, "values": {"volume_Å3_per_atom": 10.67, "density_g_per_cm3": 2.06, "formation_energy_eV_per_atom": -0.77, "band_gap_eV": 4.18, "least_direct_gap_eV": 4.22, "magnetic_order": "none"}, "notes_on_the_results": {"notes": ["Relaxed NH₆AsO₄: space group I-42d, 24 atoms in the primitive cell, 10.67 Å³ per atom, 2.06 g/cm³", "Neighbours: N has 4 H at 1.04 Å. H1 has 2 O at 1.22 Å (172° apart). H2 has 1 N at 1.04 Å, and faces 1 O at 1.91 Å (N–H···O 164°). As has 4 O at 1.72 Å [AsO₄ tetrahedron]. O has 1 H at 1.22 Å and 1 As at 1.72 Å.", "Formation energy: −0.770 eV per atom, from N₂ molecules, H₂ molecules, grey As (space group R-3m) and O₂ molecules.", "Magnetism: no moments survive from a start with parallel spins.", "Band gap (RPBE): 4.18 eV, indirect, from a point near k = (0.43, 0.43, 0) to Γ. The least direct gap is 4.22 eV, at Γ. Here k is in the reciprocal axes of the conventional cell."]}, "run_times": {"this_calculation": ["RPBE single point (24 atoms, 45 k-points, spin-polarised): 10 s on 4 vCPUs (AMD EPYC).", "RPBE relaxation, 2 runs (24 atoms, 45 k-points): 7 s (2 steps) and 82 s (19 steps) on 4 vCPUs (AMD EPYC).", "RPBE relaxation (24 atoms, 192 k-points, 2 steps): 8 s on 16 vCPUs (AMD EPYC).", "RPBE single point with band energies, 3 runs (24 atoms, 45 k-points): from 6 s (bands at 14 k-points) to 11 s (bands at 37 k-points) on 4 vCPUs (AMD EPYC), summing to 24 s.", "Together these used 10 vCPU-minutes."]}}